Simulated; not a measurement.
{"formula": "Ca2CrN2", "space_group": "C2/m", "property": "electronic permittivity and Born charges", "method": {"name": "HSE06 perturbation theory, with the ions held, on the structure from r²SCAN, in its magnetic order", "program": "dft", "known_error": "In our tests of HSE06 on 15 magnetic insulators, beside four in which it gave no value or didn't finish, the electronic permittivity was typically 6% from the measured one, and no crystal's mean error was much over 10%, except in two compounds of Eu, whose values were 20 and 51% too high."}, "notes": ["HSE06, or a U, can also open a gap in a crystal that is really a metal, and an insulator's response then doesn't apply to it.", "The structure's stability wasn't tested in HSE06.", "The remaining notes are on the crystal's structure and ground state.", "r²SCAN can give a metal moments that are too large, or that the real one lacks, and can choose the wrong order.", "r²SCAN puts the magnetic metals Cr, Fe and Co too low in energy beside many of their compounds, so this crystal's energy above the hull may be too high."], "caution": "Some of these results are doubtful; see the notes after them.", "structure": {"cell": {"a": 10.91, "b": 5.001, "c": 6.526, "beta": 119.14}, "sites": [["Ca", "4i", 0.0317, 0, 0.2732], ["Ca", "4i", 0.3226, 0, 0.8818], ["Cr", "4i", 0.3671, 0, 0.3704], ["N", "4i", 0.1951, 0, 0.1331], ["N", "4i", 0.4894, 0, 0.7057]], "relaxed_in": "r²SCAN", "starting_structure": "a calculated one from the Alexandria database"}, "values": {"electronic_permittivity": null, "refractive_index": null, "principal_refractive_indices": null, "birefringence": null, "reflectance_below_the_gap": null, "electronic_polarisability_Å3_per_formula_unit": null, "electronic_permittivity_tensor": null, "born_charges_e": null}, "ground_state": {"method": "r²SCAN", "program": "dft", "energy_above_hull_meV_per_atom": 117, "magnetic_order": "antiferromagnetic"}, "notes_on_the_results": {"notes": ["The field's first k-mesh was too coarse, so HSE06's response is from a finer one.", "The numbers that follow are only as calculated, and are too unsure to count as results. The response to a field didn't converge with the k-points of our usual mesh, nor with those of a finer one.", "Electronic permittivity ε∞, with the ions held: 17.90 along b, and from 8.25 to 10.85 in the plane of a and c, with a mean of 12.33. Well below the gap and above the vibrations, the mean gives a refractive index of 3.512, and the birefringence is 1.358.", "Born charges in e, as means over directions: Ca1 +2.70 (principal values +2.04, +2.43 and +3.63), Ca2 +2.68 (principal values +1.70, +2.65 and +3.69), Cr −1.35 (principal values −5.83, −0.44 and +2.22), N1 −2.48 (principal values −4.37, −2.13 and −0.93), N2 −1.55 (principal values −3.91, −1.23 and +0.49).", "The crystal has no gap in r²SCAN, and a separate run found one of 0.39 eV in HSE06.", "Where the gap without exact exchange is narrow or closed, as it is here, HSE06's electronic permittivity can be far off.", "The remaining notes are on the crystal's structure and ground state.", "The ground state's bands, in r²SCAN, touch or overlap only slightly, and that functional can close a real gap."]}, "run_times": {"this_property": ["HSE06 single point (10 atoms, 60 k-points, spin-polarised): 62 s on 16 vCPUs (Intel Xeon).", "HSE06 DFPT permittivity and Born charges with their ground state, 2 runs (10 atoms, spin-polarised): 33 min (60 k-points) and 3.0 h (245 k-points) on 32 vCPUs (Intel Xeon).", "PBEsol+U single point, 8 runs (10 atoms, spin-polarised): from 4 s (36 k-points, light settings) to 15 s (60 k-points) on 4 vCPUs, summing to 65 s.", "PBEsol+U single point (10 atoms, 576 k-points, spin-polarised): 48 s on 16 vCPUs (Intel Xeon).", "PBEsol+U search for the lowest filling of the orbitals, 2 runs (10 atoms, 3×3×3 k-mesh, spin-polarised, light settings): 4 to 43 s each on 4 vCPUs.", "PBEsol+U single point with band energies, 2 runs (10 atoms, 576 k-points, spin-polarised): 11 s (bands at 10 k-points) and 23 s (bands at 396 k-points) on 16 vCPUs (AMD EPYC).", "Together these used 115 vCPU-hours."]}}